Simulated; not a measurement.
{"formula": "Sr2CoSbO6", "space_group": "P2_1/c", "property": "refractive index and optical absorption", "method": {"name": "r²SCAN+U by independent particles, moved to HSE06's gap, without excitons, local fields, phonons or spin–orbit coupling", "program": "dft", "known_error": "We have no test on magnets, and in our tests on 54 other crystals with direct gaps over 1.2 eV, it missed the refractive index measured below the gap by 3% on average."}, "notes": ["In a magnet one shift for all transitions is crude, and those within an ion's own shell, which colour many such crystals, are missing. If p, d or f levels of Sb form a band edge, spin–orbit coupling mixes them, which can brighten a weak or forbidden transition, though not one that parity forbids.", "The onsets share the error of HSE06's gap. In our tests on 44 magnetic insulators of 3d metals, HSE06 missed the measured gap, mostly an edge of absorption, by 0.7 eV on average, and was usually too wide.", "Coordinates of k are in the reciprocal axes of the conventional cell.", "The remaining notes are on the crystal's structure and ground state.", "In our tests on oxides, the gap in r²SCAN with a U missed measured ones by 0.5 eV on average, and was about as often too wide as too narrow.", "r²SCAN+U can choose the wrong magnetic order, or give one to a crystal that really has none."], "values": {"refractive_index_at_long_wavelengths": 2.1, "electronic_permittivity": 4.42, "refractive_index_at_589_nm": 2.22, "refractive_index_at_589_nm_by_polarisation": {"along b": 2.12, "at 4° from a": 2.13, "nearly perpendicular to the ab plane": 2.39}, "birefringence_at_long_wavelengths": 0.194, "birefringence_at_589_nm": 0.271, "abbe_number": 10, "onset_of_direct_absorption_at_1_per_μm_eV": 3.03, "onset_above_band_gap_eV": 0.21, "onset_of_direct_absorption_at_10_per_μm_eV": 3.29, "direct_absorption_at_589_nm_per_μm": 0, "efficiency_of_an_ideal_solar_cell_0.5_μm_thick_by_direct_absorption_percent": 4.3}, "structure": {"cell": {"a": 5.679, "b": 5.649, "c": 9.551, "beta": 126.07}, "sites": [["Sr", "4e", 0.2517, 0.0101, 0.7502], ["Co", "2a", 0, 0, 0], ["Sb", "2d", 0.5, 0, 0.5], ["O", "4e", 0.1949, 0.0033, 0.2434], ["O", "4e", 0.2681, 0.7303, 0.0261], ["O", "4e", 0.2971, 0.2404, 0.026]], "relaxed_in": "r²SCAN+U (U = 2.3 eV on Co)", "starting_structure": "a calculated one from the Alexandria database"}, "ground_state": {"method": "r²SCAN+U", "program": "dft", "energy_above_hull_meV_per_atom": 5, "magnetic_order": "antiferromagnetic", "kind_of_order_is_decided_in_this_method": false}, "notes_on_the_results": {"notes": ["Every transition is moved up by 1.21 eV, which makes the least direct gap 2.84 eV, as in HSE06. That is also its band gap, to within 0.02 eV.", "The transition across r²SCAN+U's least direct gap, at the zone-boundary point k = (0, 0, 0.5), is weak: its Kane energy 2|p|²/m is 0.01 eV, as a mean over polarisations. No transition at that point up to 3.0 eV higher has a mean Kane energy of 1 eV.", "The polarisations' onsets lie close together: their spread, from where one reaches 1 per μm to where all do, is 0.02 eV.", "Up to 10 eV, the mean ε₂, smoothed, has peaks of 3.6 at 3.5 eV, 3.8 at 3.9 eV, 2.2 at 5.4 eV and 2.0 at 7.3 eV.", "Sunlight (AM1.5G) offers 2.9 mA/cm² above the band gap of 2.82 eV, of which a film 500 nm thick on a mirror, with no reflection at its front, absorbs 1.9. With only the radiative loss of a perfect absorber with that gap, a film's efficiency would be 4.3%."]}, "run_times": {"this_property": ["HSE06 single point with band energies (20 atoms, 36 k-points, bands at 8 k-points, spin-polarised): 1.7 min on 16 vCPUs (AMD EPYC).", "r²SCAN+U single point with independent-particle optics, 2 runs (20 atoms, 150 k-points, spin-polarised): 63 s (1 k-point for the optics, 58 empty bands) and 21 min (86 empty bands) on 16 vCPUs (AMD EPYC).", "Together these used 6.4 vCPU-hours."]}}